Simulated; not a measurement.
{"step": "dmap* → CH3CHCH2N(CH3)CH3* + O*", "abbreviations": {"dmap": "1-dimethylamino-2-propoxide, C5H12NO"}, "face": "θ-CuAl₂(101)", "about": "Part of a network of reactions for the thermal atomic layer deposition of CuAl2 on itself. The slab was cut from the crystal at rev-vdW-DF2's lattice (a = 6.044, c = 4.870 Å), and is 6.3 Å thick, with its lowest 42% of atoms held and Al and Cu outermost. In rev-vdW-DF2 its surface energy is 20% above that of the lowest face that was tried, (001), at chemical potentials midway between those of the film's equilibria with its two neighbouring solids. In rev-vdW-DF2's tests of this slab with Cl, CO and an adatom, a finer k-mesh than the energies' moved an energy of adsorption by up to 0.03 eV (2.5%), a wider cell (where the site was the same) by 0.01 eV (1.1%), and more held layers by 0.11 eV (10.4%), where the percentages are of those energies' mean size. By rev-vdW-DF2's static energies this ending would take up more Al even at the film's Al-poor limit, so a lone fragment here binds to a face that would probably be partly covered. The film is taken to be this form of the crystal, though it may grow in another, or be amorphous.", "method": "Plane-wave PAW DFT in our DFT code. rev-vdW-DF2 made the structures and vibrations, from starts that learned potentials proposed, and r²SCAN+rVV10, optB88-vdW and RPBE are single points on those structures. optB88-vdW is close kin to rev-vdW-DF2, so their agreement shows little, and RPBE has no dispersion, so it binds large fragments too weakly. A star marks what is adsorbed. Each fragment is alone in its cell on a clean face, where a film that grows is crowded and rough. Energies are electronic, with no zero-point energy unless they say so. The slab is Al48Cu24, with its lowest 30 atoms held, in a cell of 1.41 nm² by 25 Å, with a dipole correction. Its k-mesh is 2×2 shifted for structures and 3×3 shifted for energies, which are extrapolated from a Gaussian smearing of 0.2 eV. Each energy had a search for lower electronic states. rev-vdW-DF2's also tested for a magnet, and the other methods have spin only where it found one. Wavenumbers are with the slab held still, so by the reduced mass the stretch of a bond to one of its atoms is too low, by up to about half where that atom is much the lighter. Reactants and products are each at their lowest found, and apart, from runs that aren't among those timed here. Atoms count as bonded within 1.22 times the sum of their covalent radii plus 0.1 Å, and hollows of different stacking aren't told apart.", "search": "The learned potential PET-MAD began 18 scans and 40 guesses with the bonds half made, and refined the lowest, which it also tried at 24 other places. Another learned potential climbed from 32 copies of the lowest tops. DFT tried 4 of the lowest paths, and a lower one may exist. Moves between sites and conformers are taken to be faster than the step. One calculator jumped between all these structures, which is the likely cause of any warning on its trajectory's energy.", "known_errors": ["Against 15 barriers of small molecules on Ru, Rh, Ir and NiAl, derived from measurements (three are those of functionals that match molecular beams, one of them RPBE), the mean absolute error was 0.41 eV (46% of the mean size) in rev-vdW-DF2, 0.50 (55%) in r²SCAN+rVV10, 0.35 (39%) in optB88-vdW and 0.16 (18%) in RPBE. On average rev-vdW-DF2 put the 7 from the gas 0.56 eV (77%) too low, the 5 splittings on the surface 0.29 eV (31%) too low and the 3 recombinations 0.28 eV (22%) too high. In rev-vdW-DF2, 29 differences between them of over 0.2 eV (0.87 on average) were 58% off, and 86% had the right sign. So rev-vdW-DF2 missed our pass mark (0.2 eV and 25%, with differences under 50% off and 85% right in sign). RPBE met it. Trends between faces are barely tested. No measured case had a halogen, a precursor or a large ligand, or was on Mo or a silicide.", "A random 162 steps were searched again on PET-MAD alone, about three times as hard and from another seed. In rev-vdW-DF2 its top was over 0.1 eV lower (about 14% of a typical barrier) in 24, and that much higher in 11. Only 10 of the lower ones were converged saddles that lead to the products, and those were at most 0.5 eV lower.", "As a test of the program alone, VASP made r²SCAN+rVV10 single points on the same structures for 1099 steps of smaller fragments without spin. Its barriers differed from our DFT code's by a mean 0.004 eV (0.6% of their mean size), and by at most 0.03."], "outcome": "The top is a saddle that was converged on DFT's forces, with a negative curvature along its mode. DFT relaxations from its two sides gave the structures before and after it. Those could stop at 0.05 eV/Å, so either may be a shelf and no true minimum.", "top_above_the_reactants_eV": {"rev-vdW-DF2": 1.14, "r²SCAN+rVV10": 0.94, "optB88-vdW": 1.12, "RPBE": 1.17, "range": "0.23 eV, 21% of their mean size (0.20 eV without RPBE)"}, "reaction_energy_eV": {"rev-vdW-DF2": -0.69, "r²SCAN+rVV10": -0.81, "optB88-vdW": -0.81, "RPBE": -0.42, "range": "0.39 eV, 57% of their mean size (0.12 eV without RPBE)", "signs": "agree"}, "rates": {"about": "By transition-state theory, at kT/h over the highest in free energy of the top and the two sides, with no tunnelling, diffusion or count of equivalent paths. Where two fragments meet, a constant is per site, and is to be multiplied by both coverages. The adsorbate's atoms vibrate harmonically on a rigid slab, with imaginary modes and those under 50 cm⁻¹ raised to that, which understates the entropy of what is loosely bound.", "°C": [200, 300, 400], "forward": {"rev-vdW-DF2_zero_point_change_to_the_top_eV": -0.16, "rev-vdW-DF2_prefactor_over_the_top_at_300_°C_per_s": "6.0e+12", "log10_rate_constant_per_s": {"rev-vdW-DF2": [2.2, 4.1, 5.5], "r²SCAN+rVV10": [4.3, 5.9, 7.0], "optB88-vdW": [2.5, 4.3, 5.7], "RPBE": [1.9, 3.9, 5.3], "range": [2.4, 2.0, 1.7], "range_without_RPBE": [2.1, 1.8, 1.5]}}, "backward": {"rev-vdW-DF2_zero_point_change_to_the_top_eV": -0.1, "rev-vdW-DF2_prefactor_over_the_top_at_300_°C_per_s": "8.5e+12", "log10_rate_constant_per_s": {"rev-vdW-DF2": [-5.7, -2.4, 0.0], "r²SCAN+rVV10": [-4.8, -1.6, 0.6], "optB88-vdW": [-6.6, -3.2, -0.7], "RPBE": [-3.0, -0.2, 1.8], "range": [3.6, 3.0, 2.5], "range_without_RPBE": [1.8, 1.6, 1.3]}}}, "in_rev-vdW-DF2": {"apart": {"dmap*": "O to 2 Al; N to 1 Al", "CH3CHCH2N(CH3)CH3*": "C to 1 Al; N to 1 Al", "O*": "O to 3 Al"}, "along_the_path": {"before": {"eV_against_the_top_on_the_structures_mesh": -1.05, "parting_C5–O7_Å": 1.45, "bonded": "O to 2 Al; N to 1 Al"}, "top": {"eV_against_the_top_on_the_structures_mesh": 0.0, "parting_C5–O7_Å": 2.32, "bonded": "O to 2 Al and 1 Cu; N to 1 Al"}, "after": {"eV_against_the_top_on_the_structures_mesh": -0.01, "parting_C5–O7_Å": 2.6, "bonded": "O to 2 Al and 1 Cu; N to 1 Al"}}, "at_the_top": {"bonds_to_the_slab_Å": {"O7–Al(s)": [1.82, 1.82], "O7–Cu(s)": [2.1], "N11–Al(s)": [2.11]}, "own_bonds_Å": {"C1–H3": 1.16, "C1–C5": 1.45, "C5–C8": 1.48, "C8–N11": 1.5, "N11–C12": 1.49, "N11–C16": 1.49}, "bader_charge_e": -1.53, "bader_charges_e": {"C1": -0.01, "C5": 0.02, "O7": -1.52, "C8": 0.28, "N11": -1.1, "C12": 0.27, "C16": 0.27}, "work_function_eV": {"clean": 4.6, "with_it": 3.53}, "d_band_centre_of_the_bonded_atoms_when_clean_eV": -3.3, "moment_of_the_cell_μB": 0.41, "largest_move_of_a_slab_atom_Å": 0.25, "wavenumbers_cm-1": "57i 58 77 118 162 173 191 202 240 270 275 288 311 345 364 423 463 491 587 621 802 870 921 950 983 999 1073 1081 1134 1145 1167 1214 1245 1267 1297 1348 1377 1389 1391 1415 1428 1429 1433 1443 1457 2173 2815 2835 2916 2922 2934 2993 3002 3015 3031 3039 3134", "structure_Å": "C1 0.00 0.00 2.85; H2 -0.83 -0.16 3.55; H3 -0.57 0.11 1.84; H4 0.48 0.96 3.04; C5 0.92 -1.12 2.76; H6 1.99 -0.95 2.77; O7 1.26 -1.38 0.48; C8 0.36 -2.48 2.81; H9 -0.63 -2.49 2.30; H10 0.17 -2.79 3.86; N11 1.18 -3.56 2.16; C12 2.57 -3.57 2.70; H13 2.54 -3.61 3.80; H14 3.09 -4.45 2.31; H15 3.11 -2.68 2.37; C16 0.54 -4.87 2.46; H17 0.57 -5.06 3.54; H18 -0.50 -4.86 2.11; H19 1.09 -5.66 1.93; Al(s) 1.64 0.02 -0.62; Cu(s) -0.66 -1.49 -0.37; Al(s) 1.26 -3.16 0.09"}}, "run_times": ["a search for a fragment's poses with the learned potential PET-MAD (91 atoms): 730 s on 16 vCPUs (AMD EPYC).", "a search for a step's saddles with the learned potential PET-MAD (91 atoms): 1,537 s on 16 vCPUs (AMD EPYC).", "rev-vdW-DF2 search for a saddle and its ends in our DFT code, with the learned potential PET-MAD choosing the steps, 2 runs (91 atoms): 432 to 1,066 s each on 16 vCPUs (AMD EPYC, Intel Xeon).", "rev-vdW-DF2 relaxation of a slab in our DFT code (72 atoms): 53 s on 16 vCPUs (Intel Xeon).", "rev-vdW-DF2 single point on a slab in our DFT code, with a search for lower electronic states, 3 runs (72 to 91 atoms): 18 to 738 s each on 16 vCPUs (AMD EPYC, Intel Xeon).", "r²SCAN+rVV10 single point on a slab in our DFT code, with a search for lower electronic states, 2 runs (72 to 91 atoms): 322 to 694 s each on 16 vCPUs (Intel Xeon).", "optB88-vdW single point on a slab in our DFT code, with a search for lower electronic states, 2 runs (72 to 91 atoms): 32 to 444 s each on 16 vCPUs (Intel Xeon).", "RPBE single point on a slab in our DFT code, with a search for lower electronic states, 2 runs (72 to 91 atoms): 27 to 537 s each on 16 vCPUs (AMD EPYC, Intel Xeon).", "searches for saddles and their ends with a learned potential, and not DFT (91 atoms): 16 s on one shared H100.", "rev-vdW-DF2 force constants of an adsorbate by finite differences in our DFT code, 4 runs (91 atoms): 367 to 3,195 s each on 16 vCPUs (AMD EPYC, Intel Xeon)."]}